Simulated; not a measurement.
{"step": "Ir(MeCp)(cod)* + O* → Ir(cod)* + cyclo[C(CH3)(O)CHCHCHCH]*", "abbreviations": {"MeCp": "methylcyclopentadienyl, C6H7", "cod": "1,5-cyclooctadiene, C8H12"}, "face": "Ir(211)", "about": "Part of a network of reactions for the thermal atomic layer deposition of Ir on itself. The slab was cut from the crystal at rev-vdW-DF2's lattice (a = 3.859 Å), and is 8.5 Å thick, with its lowest 50% of atoms held. It has (111) terraces three atoms wide, between (100) steps. In rev-vdW-DF2's tests of this slab with Cl, CO and an adatom, a finer k-mesh than the energies' moved an energy of adsorption by up to 0.008 eV (0.4%), a wider cell (where the site was the same) by 0.009 eV (0.5%), and more held layers by 0.02 eV (1.2%), where the percentages are of those energies' mean size.", "method": "Plane-wave PAW DFT in our DFT code. rev-vdW-DF2 made the structures and vibrations, from starts that learned potentials proposed, and r²SCAN+rVV10, optB88-vdW and RPBE are single points on those structures. optB88-vdW is close kin to rev-vdW-DF2, so their agreement shows little, and RPBE has no dispersion, so it binds large fragments too weakly. A star marks what is adsorbed. Each fragment is alone in its cell on a clean face, where a film that grows is crowded and rough. Energies are electronic, with no zero-point energy unless they say so. The slab is Ir120, with its lowest 60 atoms held, in a cell of 1.82 nm² by 27.5 Å, with a dipole correction. Its k-mesh is 2×2 shifted for structures and 2×2 shifted for energies, which are extrapolated from a Gaussian smearing of 0.2 eV. Each energy had a search for lower electronic states. rev-vdW-DF2's also tested for a magnet, and the other methods have spin only where it found one. Wavenumbers are with the slab held still, so by the reduced mass the stretch of a bond to one of its atoms is too low, by up to about half where that atom is much the lighter. Reactants and products are each at their lowest found, and apart, from runs that aren't among those timed here. For a metal complex that any cycle doses, a whole silane, H2, O2, O3 and N2O, that is only among the forms in which it lands from the gas. Atoms count as bonded within 1.22 times the sum of their covalent radii plus 0.1 Å, and hollows of different stacking aren't told apart.", "search": "The learned potential PET-MAD began 32 scans, and refined the lowest. Another learned potential climbed from 32 copies of the lowest tops. DFT tried 2 of the lowest paths, and a lower one may exist. Moves between sites and conformers are taken to be faster than the step. One calculator jumped between all these structures, which is the likely cause of any warning on its trajectory's energy.", "known_errors": ["Against 15 barriers of small molecules on Ru, Rh, Ir and NiAl, derived from measurements (three are those of functionals that match molecular beams, one of them RPBE), the mean absolute error was 0.41 eV (46% of the mean size) in rev-vdW-DF2, 0.50 (55%) in r²SCAN+rVV10, 0.35 (39%) in optB88-vdW and 0.16 (18%) in RPBE. On average rev-vdW-DF2 put the 7 from the gas 0.56 eV (77%) too low, the 5 splittings on the surface 0.29 eV (31%) too low and the 3 recombinations 0.28 eV (22%) too high. In rev-vdW-DF2, 29 differences between them of over 0.2 eV (0.87 on average) were 58% off, and 86% had the right sign. So rev-vdW-DF2 missed our pass mark (0.2 eV and 25%, with differences under 50% off and 85% right in sign). RPBE met it. Trends between faces are barely tested. No measured case had a halogen, a precursor or a large ligand, or was on Mo or a silicide.", "In all 26 whole reactions that were checked against tabulated enthalpies (of metal halides, carbonyls and RuO₄), all four methods put the way from the gaseous precursor to the film too far uphill, by a mean 1.6 to 1.9 eV a molecule (47% to 57% of the mean size). Their spread doesn't show this error, and how it's shared among the steps is unknown.", "A random 162 steps were searched again on PET-MAD alone, about three times as hard and from another seed. In rev-vdW-DF2 its top was over 0.1 eV lower (about 14% of a typical barrier) in 24, and that much higher in 11. Only 10 of the lower ones were converged saddles that lead to the products, and those were at most 0.5 eV lower.", "As a test of the program alone, VASP made r²SCAN+rVV10 single points on the same structures for 1099 steps of smaller fragments without spin. Its barriers differed from our DFT code's by a mean 0.004 eV (0.6% of their mean size), and by at most 0.03."], "outcome": "The top is a saddle that was converged on DFT's forces, with a negative curvature along its mode. DFT relaxations from its two sides gave the structures before and after it. Those could stop at 0.05 eV/Å, so either may be a shelf and no true minimum. It's the highest point of a path of several stages, not all of which DFT followed.", "reaction_energy_eV": {"rev-vdW-DF2": -0.7, "r²SCAN+rVV10": -0.75, "optB88-vdW": -0.72, "RPBE": -1.22, "range": "0.52 eV, 61% of their mean size (0.05 eV without RPBE)", "signs": "agree"}, "in_rev-vdW-DF2": {"apart": {"Ir(MeCp)(cod)*": "Ir to 4 Ir; C to 1 Ir (×6)", "O*": "O to 2 Ir", "Ir(cod)*": "Ir to 5 Ir", "cyclo[C(CH3)(O)CHCHCHCH]*": "O to 1 Ir; C to 1 Ir (×4)"}, "along_the_path": {"before": {"eV_against_the_top_on_the_structures_mesh": -0.25, "parting_Ir1–C11_Å": 2.07, "forming_C6–O35_Å": 2.6, "bonded": "Ir to 3 Ir; C to 1 Ir (×4); O to 3 Ir"}, "top": {"eV_against_the_top_on_the_structures_mesh": 0.0, "parting_Ir1–C11_Å": 2.06, "forming_C6–O35_Å": 2.34, "bonded": "Ir to 3 Ir; C to 1 Ir (×3); O to 3 Ir"}, "after": {"eV_against_the_top_on_the_structures_mesh": -0.74, "parting_Ir1–C11_Å": 2.1, "forming_C6–O35_Å": 1.45, "bonded": "Ir to 3 Ir; C to 1 Ir (×3); O to 3 Ir"}}, "at_the_top": {"bonds_to_the_slab_Å": {"Ir1–Ir(s)": [2.58, 2.98], "C7–Ir(s)": [2.27], "C9–Ir(s)": [2.25], "C13–Ir(s)": [2.26], "O35–Ir(s)": [1.96, 2.02, 2.03]}, "own_bonds_Å": {"C2–C6": 1.48, "C6–C7": 1.46, "C7–C9": 1.44, "Ir1–C11": 2.06, "C9–C11": 1.49, "C6–C13": 1.44, "C11–C13": 1.5, "Ir1–C15": 2.15, "Ir1–C17": 2.14, "C15–C17": 1.43, "C17–C19": 1.52, "C19–C22": 1.53, "Ir1–C25": 2.18, "C22–C25": 1.5, "Ir1–C27": 2.18, "C25–C27": 1.42, "C27–C29": 1.53, "C15–C32": 1.51, "C29–C32": 1.54}, "bader_charge_e": -0.37, "bader_charges_e": {"Ir1": 0.45, "C2": 0.03, "C6": 0.03, "C7": -0.08, "C9": -0.11, "C11": -0.06, "C13": -0.11, "C15": -0.07, "C17": -0.08, "C19": 0.03, "C22": 0.03, "C25": -0.07, "C27": -0.08, "C29": 0.05, "C32": 0.05, "O35": -0.82}, "work_function_eV": {"clean": 5.53, "with_it": 4.25}, "d_band_centre_of_the_bonded_atoms_when_clean_eV": -2.14, "largest_move_of_a_slab_atom_Å": 0.25, "structure_Å": "Ir1 0.00 0.00 1.84; C2 4.96 1.78 2.35; H3 4.95 2.75 1.81; H4 4.94 2.02 3.43; H5 5.89 1.26 2.12; C6 3.75 0.98 2.04; C7 3.69 -0.47 1.89; H8 4.58 -1.08 1.81; C9 2.44 -0.91 2.46; H10 2.32 -1.88 2.92; C11 1.71 0.30 2.94; H12 1.56 0.36 4.03; C13 2.43 1.47 2.33; H14 2.33 2.45 2.80; C15 -0.81 1.48 3.18; H16 -0.35 2.45 2.97; C17 -1.82 1.05 2.26; H18 -2.03 1.74 1.43; C19 -2.99 0.18 2.65; H20 -3.85 0.43 1.97; H21 -3.35 0.45 3.66; C22 -2.71 -1.32 2.54; H23 -3.23 -1.91 3.33; H24 -3.14 -1.70 1.57; C25 -1.24 -1.66 2.52; H26 -0.98 -2.57 1.98; C27 -0.41 -1.23 3.59; H28 0.47 -1.85 3.80; C29 -0.94 -0.47 4.80; H30 -2.00 -0.75 4.97; H31 -0.40 -0.79 5.70; C32 -0.81 1.06 4.63; H33 -1.63 1.59 5.17; H34 0.12 1.41 5.10; O35 4.75 0.90 -0.07; Ir(s) -0.19 -0.14 -0.72; Ir(s) 1.61 1.67 0.23; Ir(s) 2.26 -1.06 0.22; Ir(s) 3.91 2.21 -1.36; Ir(s) 4.49 -0.66 -1.36; Ir(s) 6.58 1.26 -0.65"}}, "notes": ["Whatever has over nine atoms other than H is in a wider cell than the rest. Each energy is taken against its own cell's clean slab."], "doubts": ["Some of these results are doubtful; see the notes after them."], "notes_on_the_results": {"doubts": ["Ir(MeCp)(cod)* has a ring that lies on the slab, and holds its Ir by only one carbon, so it's well on the way to splitting."]}, "run_times": ["a search for a fragment's poses with the learned potential PET-MAD (154 atoms): 2,899 s on 16 vCPUs (Intel Xeon).", "a search for a step's saddles with the learned potential PET-MAD (155 atoms): 5,033 s on 16 vCPUs (Intel Xeon).", "rev-vdW-DF2 search for a saddle and its ends in our DFT code, with the learned potential PET-MAD choosing the steps, 3 runs (155 atoms): 1,087 to 5,815 s each on 16 vCPUs (AMD EPYC, Intel Xeon).", "rev-vdW-DF2 relaxation of a slab in our DFT code (120 atoms): 117 s on 16 vCPUs (AMD EPYC).", "rev-vdW-DF2 single point on a slab in our DFT code, with a search for lower electronic states, 3 runs (120 to 155 atoms): 104 to 715 s each on 16 vCPUs (AMD EPYC).", "r²SCAN+rVV10 single point on a slab in our DFT code, with a search for lower electronic states, 2 runs (120 to 155 atoms): 311 to 316 s each on 16 vCPUs (AMD EPYC).", "optB88-vdW single point on a slab in our DFT code, with a search for lower electronic states, 2 runs (120 to 155 atoms): 120 to 171 s each on 16 vCPUs (AMD EPYC).", "RPBE single point on a slab in our DFT code, with a search for lower electronic states, 2 runs (120 to 155 atoms): 76 to 193 s each on 16 vCPUs (AMD EPYC, Intel Xeon).", "searches for saddles and their ends with a learned potential, and not DFT (155 atoms): 29 s on one shared H100.", "rev-vdW-DF2 force constants of an adsorbate by finite differences in our DFT code, 6 runs (155 atoms): 1,511 to 2,867 s each on 16 vCPUs (AMD EPYC, Intel Xeon)."]}